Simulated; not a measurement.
{"formula": "CeCu2Si2", "space_group": "I4/mmm", "property": "a calculation that gave no result", "of": "relaxed structure and ground state", "method": {"name": "MS2", "program": "VASP 6.6.1", "in_general": "The crystal is relaxed with density functional theory in VASP, a plane-wave PAW code, using MS2, a meta-GGA functional, with spin. DFT starts from a learned potential's guess (PET-MAD or PET-OMat) where that lies near the starting structure, and from the starting structure too where the guess goes far. A few collinear magnetic orders are tried wherever a moment survives, and the relaxation keeps the starting symmetry unless such an order lowers it. All this is at 0 K, for perfectly ordered crystals, without zero-point energy, spin–orbit coupling, a Hubbard U or long-range dispersion forces. VASP gives the energies, forces and stresses, and our own optimiser moves the atoms and the cell, with the stress corrected for the finite cutoff. In our tests, runs on one structure settled in states up to 0.17 eV per atom apart, and volumes were up to 8% too small."}, "notes": ["Its times may leave out other runs that it had begun."], "structure": {"relaxed_in": null, "starting_structure": "a measured one from the Crystallography Open Database", "before_relaxation": {"space_group": "I4/mmm", "cell": {"a": 4.092, "c": 9.91}, "sites": [["Ce", "2a", 0, 0, 0], ["Cu", "4d", 0, 0.5, 0.25], ["Si", "4e", 0, 0, 0.3794]]}}, "notes_on_the_results": {"notes": ["The electrons settled in another state when the bands were calculated."]}, "run_times": {"this_calculation": ["VASP, MS2 single point, 6 runs: from 2.6 min (5 atoms, 288 k-points, light settings) to 37 min (5 atoms, 75 k-points, spin-polarised, light settings) on 4 vCPUs (AMD EPYC), summing to 2.0 h.", "VASP, MS2 single point, 3 runs (10 atoms, spin-polarised): from 10 min (288 k-points) to 26 min (294 k-points) on 16 vCPUs, summing to 48 min.", "The learned potential PET-OMat, finite-difference Hessian to precondition DFT's relaxation, 4 runs: from 8 s (5 atoms) to 12 s (10 atoms) on 4 vCPUs, summing to 38 s.", "VASP, MS2 relaxation, 5 runs (spin-polarised): from 15 min (5 atoms, 243 k-points, 4 steps) to 1.8 h (10 atoms, 294 k-points, 6 steps) on 16 vCPUs (AMD EPYC), summing to 3.6 h.", "VASP, MS2 single point with band energies, 3 runs (10 atoms, 294 k-points, bands at 91 k-points, spin-polarised): 14 to 16 min each on 16 vCPUs, summing to 46 min.", "Together these used 90 vCPU-hours."]}}